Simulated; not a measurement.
{"formula": "Ba3TiS5", "space_group": "I4/mcm", "property": "point defect", "of": {"defect": "N on S's site", "site": ["S", "16l", 0.1492, 0.6492, 0.3478]}, "method": {"name": "r²SCAN+rVV10 supercell at one k-point, searched from several starting structures in PBEsol, corrected for its size, and set against HSE06's band edges", "program": "VASP 6.6.1, with our DFT code for the band edges and the permittivity, and pydefect 0.10.1 for the correction", "known_error": "Twenty-four acceptors' levels were 0.26 eV from measured ones on average, and mostly too deep; formation energies were 0.5 eV off for Schottky and Frenkel pairs, nearly all in halides, and a like calculation of neutral oxygen vacancies was 0.8 eV off."}, "notes": ["Charges from +3 to −1 were calculated, in a supercell of 72 atoms whose images lie 11.9 Å apart. There, at one mean-value k-point, away from Γ, VASP relaxed 20 defect structures with PBEsol, and then, with r²SCAN+rVV10, the best at each charge that the defect held. A relaxation stops, often at its first step in the second functional, once it is predicted to gain under 4 meV more in the first or 8 meV in the second, and that gain is counted. One that runs out of steps may have up to 50 meV left. The size correction (after Kumagai and Oba) uses a static permittivity of 14 to 24 by axis. Of two sites it is on the one that is lowest at a charge of −1, by 2.88 eV in PBEsol. Its other charges were started only there, and on another site its levels may differ.", "N₂ is taken as no richer than at 1000 K and 1 bar, and all else is at 0 K.", "Only the nearest neighbours are listed, so longer bonds may be left out.", "The remaining notes are on the crystal's structure and ground state.", "The gap in r²SCAN+rVV10 is typically 20 to 30% too narrow, by our tests."], "structure": {"cell": {"a": 8.421, "c": 13.869}, "sites": [["Ba", "4a", 0, 0, 0.25], ["Ba", "8h", 0.1612, 0.6612, 0], ["Ti", "4b", 0, 0.5, 0.25], ["S", "4c", 0, 0, 0], ["S", "16l", 0.1492, 0.6492, 0.3478]], "relaxed_in": "r²SCAN+rVV10", "starting_structure": "a measured one from the Crystallography Open Database"}, "values": {"host_band_gap_eV": 2.21, "stable_charges": [1, -1], "transition_levels": [{"charges": "+1/-1", "above_valence_band_eV": 0.38, "below_conduction_band_eV": 1.83}], "formation_energy_with_fermi_level_at_valence_band_top_eV": {"+1": 2.55, "-1": 3.3}, "formation_energy_with_fermi_level_in_mid_gap_eV": 2.19, "growth_for_these_energies": {"favours_the_defect": "most", "chemical_potentials_from_elements_at_0_K_eV": {"N": -1.03, "S": -1.14}, "in_equilibrium_with": ["N₂ gas at 1000 K and 1 bar", "solid BaS from the Materials Project", "solid TiN from the Materials Project"]}}, "ground_state": {"method": "r²SCAN+rVV10", "program": "our DFT code", "energy_above_hull_meV_per_atom": 0, "magnetic_order": "none"}, "notes_on_the_results": {"notes": ["Aligned by the mean electrostatic potential, HSE06's valence-band top lies 0.33 eV below r²SCAN+rVV10's, and its conduction-band bottom 0.26 eV above r²SCAN+rVV10's, whose gap is 1.61 eV with the supercell's settings. Unless it is said below, a deep level stays put while those edges move, so its depth changes by that edge's shift.", "The level (+1/−1) takes more than one electron at once (negative U), and there the charge 0 lies 0.11 eV higher with its hole self-trapped (and its self-interaction taken out).", "At a charge of −1, it has 1 Ti at 1.76 Å and 1 Ba at 2.77 Å, where S had 1 Ti at 2.24 Å and 1 Ba at 3.09 Å, and lies 0.4 Å off the site. At a charge of +1, it has 1 S at 1.70 Å, 1 Ti at 1.89 Å and 1 Ba at 3.26 Å, where S had 1 Ti at 2.24 Å and 1 Ba at 3.09 Å, and lies 0.9 Å off the site, and one S atom has moved 1.0 Å towards the defect's site.", "The following capture's numbers are only for information, and aren't settled, since one of its two states is never stable. At a charge of 0 the defect can capture an electron from the conduction-band bottom, which frees 1.95 eV. The atoms then move, by 5.3 amu^½ Å in mass-weighted distance, and give 0.62 eV to phonons, so the emission peaks at 1.32 eV. Of that relaxation, 0.18 eV is the correction for the cell's size, mostly for the ions' polarisation beyond it. The motion and its forces are only those within the cell. By the forces that set off that motion, the phonons' mean energy is 23 meV, and so the Huang–Rhys factor is 27. That makes the band 0.28 eV wide at half its height in the cold, and 0.44 eV at 300 K. The two states' parabolas cross 0.71 eV up, which is the classical barrier to capture without light. Any error in HSE06's gap passes into these energies. This capture is at the level (0/−1), 0.26 eV above the valence-band top and 1.95 eV below the conduction-band bottom. That isn't among the levels above, since the state at a charge of 0 misses being stable by 0.11 eV where it comes nearest. In that state the hole traps itself. 54% of its orbital is on one S, with 19% on another S nearby. The first S's 6 bonds to Ba, of 3.14 to 3.51 Å, change by between −0.14 and +0.48 Å. The S moves 0.31 Å relative to those neighbours.", "With the Fermi level at the valence-band top, the formation energy is 3.04 eV at a charge of 0. By these runs that charge is never stable."]}, "run_times": {"this_property": ["Our DFT code, r²SCAN single point, 2 runs (18 atoms): 11 s (3×3×3 k-mesh) and 15 s (75 k-points) on 4 vCPUs (AMD EPYC).", "Our DFT code, r²SCAN single point with band energies (18 atoms, 3×3×3 k-mesh, bands at 38 k-points): 11 s on 16 vCPUs (AMD EPYC).", "Our DFT code, r²SCAN single point with band energies, 2 runs (18 atoms): 17 s (75 k-points, bands at 4 k-points) and 19 s (3×3×3 k-mesh, bands at 17 k-points) on 4 vCPUs (AMD EPYC).", "Our DFT code, HSE06 single point with band energies (18 atoms, 3×3×3 k-mesh, bands at 3 k-points): 1.9 min on 16 vCPUs (AMD EPYC).", "Our DFT code, r²SCAN DFPT Γ-point phonons, permittivity and Born charges with their ground state (18 atoms, 32 k-points, further k-points of its own for the field's response): 56 s on 16 vCPUs (AMD EPYC).", "pydefect, finite-size charge corrections, 30 runs: 2 to 7 s each on 4 vCPUs (AMD EPYC), summing to 97 s.", "Its runs, timed or not, include those on the perfect crystal, and any on an element, but not those behind its hull of competing phases."]}}